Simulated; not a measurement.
{"formula": "CeNiV2O8", "space_group": "P-3m1", "property": "orbital make-up of the electronic states", "method": {"name": "r²SCAN+U (U = 1 eV on Ce, 2.4 eV on Ni and 1 eV on V), with Löwdin's projections of the states", "program": "dft", "known_error": "We haven't tested it with a U on an f shell, and without a U another choice of orbitals often changes a share by 10 to 60% of itself, and typically moves a centre by 0.1 eV, or by 0.3 for an early metal's d and 0.7 for a metal's p."}, "notes": ["The DFT code projects the states on free atoms' orbitals, made orthogonal by Löwdin's method, and our own script averages over energy, so counts and shares are approximate.", "A shell's centre is the mean energy of the middle 80% of its filled states, over all its element's atoms, and its marks are the means around their 10% and 90% points. Its count includes its share of the bonds, so a formally empty shell has one too.", "What a shell has below the lowest energy that is counted, as in the 2s bands of N, O and F, is left out, so its count can be short.", "Energies are from the valence-band top, and states are counted down to −12 eV. A shell may have gaps between its marks, so its centre is a mean and needn't be a level. Weight in a distant band can pull a mark far out, and the centre too.", "The U lowers the filled states of the shell that it acts on and raises the empty ones, so these figures depend on its size.", "The shares of the highest filled and the lowest empty state are means over any states that are degenerate with them. Those within 0.3 eV can differ, since a flatter band nearby can outweigh that state.", "The rest of the states lies in shells that aren't named, such as most elements' outer s, or in no orbital, as between the atoms. Most metals' empty p shells aren't projected on, so their neighbours' counts and shares take in part of that weight.", "The d shell of Ce is wide enough to take in part of the neighbours' states, so its weight in the filled states can be too high.", "These states are calculated without spin–orbit coupling, which would split Ce 4f.", "The remaining notes are on the crystal's structure and ground state.", "In our tests on oxides of divalent Mn or Ni, the gap in r²SCAN with a U was mostly too narrow, by up to 1.8 eV.", "r²SCAN+U can choose the wrong magnetic order, or give one to a crystal that really has none."], "caution": "The crystal's structure or ground state is in some doubt; see the notes after the results.", "structure": {"cell": {"a": 5.734, "c": 5.851}, "sites": [["Ce", "1a", 0, 0, 0], ["Ni", "1b", 0, 0, 0.5], ["V", "2d", "1/3", "2/3", 0.3545], ["O", "2d", "1/3", "2/3", 0.6259], ["O", "6i", 0.1624, 0.8376, 0.2678]], "relaxed_in": "r²SCAN+U (U = 1 eV on Ce, 2.4 eV on Ni and 1 eV on V)", "starting_structure": "a calculated one from the Alexandria database"}, "values": {"filled_shells": {"Ce 5d": {"electrons_per_atom": 1.3, "centre_eV": -3.47, "lower_mark_eV": -4.8, "upper_mark_eV": -1.3}, "Ce 4f": {"electrons_per_atom": 0.8, "centre_eV": -1.93, "lower_mark_eV": -3.4, "upper_mark_eV": -0.8}, "Ni 3d": {"electrons_per_atom": 8.2, "centre_eV": -2.74, "lower_mark_eV": -5.1, "upper_mark_eV": -1.0}, "V 3d": {"electrons_per_atom": 2.9, "centre_eV": -3.11, "lower_mark_eV": -4.4, "upper_mark_eV": -1.5}, "O 2p": {"electrons_per_atom": 4.7, "centre_eV": -2.32, "lower_mark_eV": -4.2, "upper_mark_eV": -0.8}}, "shares_within_0.3_eV_of_the_valence_band_top_percent": {"O 2p": 84, "Ni 3d": 12, "V 3d": 1, "Ce 4f": 1, "the rest": 2}, "shares_within_0.3_eV_of_the_conduction_band_bottom_percent": {"Ce 4f": 95, "O 2p": 2, "V 3d": 2}, "shares_of_the_highest_filled_state_percent": {"O 2p": 85, "Ni 3d": 11, "Ce 4f": 1, "V 3d": 1, "the rest": 2}, "shares_of_the_lowest_empty_state_percent": {"Ce 4f": 99}, "other_spins_edge_below_the_valence_band_top_eV": 0.39, "other_spins_edge_above_the_conduction_band_bottom_eV": 0.01, "top_and_bottom_have_opposite_spins": true}, "ground_state": {"method": "r²SCAN+U", "program": "dft", "energy_above_hull_meV_per_atom": 117, "magnetic_order": "ferromagnetic", "kind_of_order_is_decided_in_this_method": false}, "notes_on_the_results": {"notes": ["The remaining notes are on the crystal's structure and ground state.", "The magnetic order is undecided, since the lowest states are too close to rank with confidence.", "The gap depends on the order: in r²SCAN+U and on the same k-points, another state, with opposed spins and no net moment, has a gap that is 0.06 eV wider."]}, "run_times": {"this_property": ["r²SCAN+U single point with density of states (12 atoms, 5×5×5 k-mesh, 1,210-point k-mesh for the density of states, spin-polarised): 36 s on 16 vCPUs (Intel Xeon)."]}}